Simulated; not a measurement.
{"formula": "Bi4Pd6O19", "space_group": "I23", "property": "band gap", "method": {"name": "HSE06, without phonons or spin–orbit coupling, but for the values that name the coupling", "program": "dft", "known_error": "In our tests HSE06 closed several narrow gaps, of up to 0.3 eV, and an optical one of 0.75 eV. A zero can also be false where the real crystal has a lower symmetry."}, "notes": ["The calculation keeps the crystal's symmetry, so it could miss a gap that needs orbitals or charges to order, or atoms to pair."], "structure": {"cell": {"a": 8.88}, "sites": [["Bi", "8c", 0.1588, 0.1588, 0.1588], ["Pd", "12e", 0.159, 0.5, 0], ["O", "2a", 0, 0, 0], ["O", "12d", 0.336, 0, 0], ["O", "24f", 0.0321, 0.2837, 0.6774]], "relaxed_in": "r²SCAN", "starting_structure": "a calculated one from the Alexandria database"}, "values": {"band_gap_eV": 0.0, "band_gap_with_spin_orbit_eV": 0.0}, "ground_state": {"method": "r²SCAN", "program": "dft", "energy_above_hull_meV_per_atom": 78, "band_gap_eV": 0.0, "band_gap_with_spin_orbit_eV": 0.0, "magnetic_order": "none"}, "notes_on_the_results": {"notes": ["When HSE06 is made self-consistent with spin–orbit coupling, there is still no gap.", "The remaining notes are on the crystal's structure and ground state.", "The ground state's Fermi level lies about 0.2 eV below a gap of about 1.3 eV, with 2 holes between them for every 29 atoms."]}, "run_times": {"this_property": ["HSE06 single point with band energies (29 atoms, 4×4×4 k-mesh, bands at 3 k-points): 2.9 min on 16 vCPUs (Intel Xeon).", "HSE06 single point (29 atoms, 4×4×4 k-mesh): 1.8 min on 16 vCPUs (Intel Xeon).", "r²SCAN+SOC single point with band energies (29 atoms, 5×5×5 k-mesh, with a search for the band edges over many further k-points): 81 s on 16 vCPUs (Intel Xeon).", "HSE06+SOC single point with band energies (29 atoms, 4×4×4 k-mesh, bands at 1 k-point): 26 min on 16 vCPUs (Intel Xeon).", "Together these used 8.6 vCPU-hours."]}}